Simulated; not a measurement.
{"material": "amorphous Si₇₈K₂₂ oxide", "family": "silicate glasses and oxynitrides", "design": {"base": "Si", "second": "K", "second_percent": 22, "third": null, "third_percent": 0, "fourth": null, "fourth_percent": 0, "nitrogen": 0}, "nominal_atomic_percent": {"K": 8.24, "O": 62.55, "Si": 29.21}, "method": "One cell of this glass, which learned potentials quenched from the melt and DFT then relaxed. One cell's values scatter about the glass's. Springs kept the hot anions from pairing. So fast a quench leaves more disorder than a real glass has, and the composition may really crystallise or unmix. VASP then calculated the cells in r²SCAN+rVV10 at one k-point, without spin. A cell counts as relaxed if no force is over 0.15 eV/Å. A learned potential proposes how the ions follow a strain or a field, and directions in which it slides are pinned. That can leave one cell's modulus a fifth too high. The moduli are Voigt's averages, an upper bound. Neighbours are counted within 1.32 times the cation's usual distance to its three nearest anions, and their means are over the cations. The mean bond length averages each kind of bond's median. The formation energy is from the elements' crystals and molecules, whose runs had their own cutoff and k-meshes, with no correction. The electrons' responses are plain r²SCAN's. The spectrum is of independent electrons on a finer mesh, with the empty bands raised by HSE06's shift. Tauc's line is fitted where α is 30,000 to 200,000 per cm, and no gap is given where it ends well below the cells' lowest transitions. The index is at 633 nm, from ε∞ in a finite field, with that spectrum's dispersion.", "check_against_measurements": {"summary": "Against measurements on dense films and bulk glasses of oxides and oxynitrides, this method's mean error, and its root-mean-square error in a change, were: density 1% low and 5% (45 cases); Young's modulus 18% low and 21% (29 cases); index 1% high and 3% (34 cases); dielectric constant κ 3% low and 37% (76 cases); Tauc gap 13% low and 23% (31 cases, and 1 with no value). Over amorphous materials of all sorts, they were 1% high and 2% for 50 bond lengths, and 1% high and 13% for 53 coordination numbers. No formation energy or thermal conductivity was compared.", "properties": {"density": {"bar": "met", "least_change_taken_as_resolved": "12%"}, "Young's modulus": {"bar": "missed, with an error in a change of 21% (23% among films), against a bar of 11% and 64% for predicting no change", "least_change_taken_as_resolved": "26%"}, "refractive index": {"bar": "missed, with an error in a change of 4.1% among films, against a bar of 3.5% and 19% for predicting no change", "least_change_taken_as_resolved": "7%"}, "dielectric constant κ": {"bar": "missed, with an error in a change of 37% (45% among films), against a bar of 15% and 90% for predicting no change", "least_change_taken_as_resolved": "45%"}, "Tauc gap": {"bar": "missed, with an error in a change of 23%, against a bar of 9% and 39% for predicting no change", "least_change_taken_as_resolved": "26%"}, "mean bond length": {"bar": "missed, with an error in a change of 2.7% among films, against a bar of 2% and 22% for predicting no change", "least_change_taken_as_resolved": "4%"}, "mean coordination number": {"bar": "missed, with an error in a change of 13% (15% among films), against a bar of 10% and 69% for predicting no change", "least_change_taken_as_resolved": "17%"}}}, "atoms_in_the_cell": {"K": 8, "O": 62, "Si": 29}, "density_g_per_cm3": 2.226, "youngs_modulus_gpa": 39.383, "mean_coordination": 4.378, "mean_bond_length_angstrom": 1.969, "formation_energy_ev_per_atom": -2.873, "static_dielectric_constant": 5.604, "refractive_index": 1.467, "tauc_gap_ev": 6.413, "bulk_modulus_gpa": 24.912, "shear_modulus_gpa": 15.925, "electronic_dielectric_constant": 2.126, "hse06_gap_between_levels_at_gamma_ev": 4.646, "failures": [], "structure_from_the_learned_potential": {"cubic_cell_side_angstrom": 11.674, "positions_angstrom": {"K": [[1.615, 8.255, 3.05], [6.117, 4.197, 3.547], [1.726, 2.136, 10.251], [9.888, 8.041, 4.322], [6.069, 7.854, 2.444], [7.329, 5.956, 11.188], [9.608, 1.651, 4.581], [10.526, 4.67, 7.84]], "O": [[5.34, 5.161, 1.39], [3.52, 11.463, 11.371], [1.524, 4.182, 6.291], [3.846, 6.004, 7.368], [0.524, 2.594, 8.105], [4.009, 1.01, 2.776], [3.893, 4.497, 5.185], [4.915, 1.001, 8.279], [8.541, 0.973, 0.878], [6.921, 2.416, 9.093], [2.175, 0.019, 4.407], [0.514, 6.144, 11.668], [5.966, 0.481, 10.618], [4.817, 7.119, 11.53], [6.144, 5.384, 6.088], [10.349, 9.461, 10.33], [2.317, 6.55, 5.343], [1.095, 10.193, 11.303], [3.298, 8.384, 9.596], [2.841, 1.921, 6.877], [8.604, 4.446, 9.555], [9.755, 7.159, 11.329], [1.589, 1.904, 2.64], [1.292, 3.997, 1.195], [10.806, 0.127, 11.46], [8.584, 3.202, 2.252], [8.337, 9.59, 7.072], [11.165, 11.374, 4.326], [5.599, 11.127, 1.326], [10.529, 2.626, 0.559], [7.407, 11.576, 8.506], [11.109, 3.447, 2.957], [7.599, 6.434, 4.101], [2.806, 6.28, 1.539], [0.149, 11.253, 9.118], [10.986, 6.86, 6.273], [9.908, 11.619, 7.335], [4.871, 3.495, 7.382], [5.39, 10.437, 6.104], [2.108, 11.061, 1.88], [3.239, 9.033, 0.6], [10.008, 5.174, 1.197], [6.09, 8.562, 7.879], [6.175, 11.567, 3.826], [5.893, 7.955, 5.346], [0.867, 11.328, 6.647], [3.659, 8.523, 6.574], [5.249, 1.407, 5.753], [7.637, 0.21, 5.946], [3.095, 4.998, 11.252], [11.082, 7.49, 2.038], [1.495, 7.468, 7.672], [9.21, 1.828, 10.133], [6.349, 1.886, 2.092], [0.621, 1.899, 5.449], [11.177, 9.276, 7.446], [7.413, 3.138, 11.563], [8.381, 8.028, 9.255], [1.769, 4.444, 3.682], [7.954, 7.072, 6.766], [10.906, 7.217, 8.939], [5.38, 9.562, 10.936]], "Si": [[8.1, 3.062, 10.016], [4.103, 8.465, 10.897], [6.312, 0.938, 9.107], [4.699, 4.876, 6.57], [4.421, 1.966, 7.062], [4.163, 5.819, 0.611], [10.074, 3.68, 1.719], [2.455, 0.574, 2.932], [1.326, 2.606, 6.773], [2.457, 10.431, 0.426], [8.356, 11.185, 7.256], [1.05, 3.415, 2.686], [10.798, 6.584, 0.804], [6.971, 6.686, 5.508], [9.792, 1.342, 11.549], [5.122, 11.06, 11.432], [2.805, 7.166, 6.832], [5.516, 0.548, 2.503], [11.555, 7.674, 7.469], [6.082, 0.05, 5.441], [11.36, 10.856, 7.613], [1.818, 5.397, 0.547], [7.705, 8.286, 7.803], [0.701, 0.259, 5.139], [5.225, 8.874, 6.525], [2.311, 4.93, 5.113], [9.888, 7.957, 9.932], [11.428, 10.624, 10.541], [7.65, 2.293, 1.233]]}}, "structure_relaxed_by_dft": {"cubic_cell_side_angstrom": 11.649, "positions_angstrom": {"K": [[1.562, 8.323, 3.127], [6.098, 4.14, 3.577], [1.928, 2.259, 10.233], [9.827, 7.952, 4.404], [6.005, 7.935, 2.512], [7.321, 5.936, 11.287], [9.6, 1.639, 4.532], [10.556, 4.616, 7.94]], "O": [[5.298, 5.04, 1.406], [3.526, 11.429, 11.276], [1.52, 4.144, 6.336], [3.845, 5.983, 7.397], [0.545, 2.504, 8.132], [4.004, 1.032, 2.69], [3.867, 4.487, 5.201], [4.937, 0.965, 8.24], [8.571, 0.985, 0.817], [6.919, 2.426, 9.04], [2.209, 0.025, 4.348], [0.5, 6.217, 0.05], [5.995, 0.469, 10.58], [4.852, 7.103, 11.605], [6.13, 5.335, 6.1], [10.281, 9.499, 10.312], [2.295, 6.538, 5.405], [1.094, 10.153, 11.222], [3.382, 8.173, 9.528], [2.837, 1.868, 6.856], [8.547, 4.515, 9.539], [9.714, 7.199, 11.353], [1.581, 1.925, 2.612], [1.27, 4.048, 1.221], [10.867, 0.217, 11.351], [8.556, 3.2, 2.236], [8.304, 9.555, 7.039], [11.181, 11.368, 4.214], [5.579, 11.061, 1.287], [10.519, 2.689, 0.539], [7.444, 11.564, 8.468], [11.067, 3.447, 2.969], [7.557, 6.421, 4.107], [2.812, 6.29, 1.592], [0.167, 11.171, 9.016], [10.953, 6.729, 6.314], [9.909, 11.574, 7.228], [4.835, 3.464, 7.395], [5.361, 10.41, 6.081], [2.106, 11.059, 1.809], [3.235, 9.005, 0.533], [9.968, 5.21, 1.235], [6.054, 8.568, 7.89], [6.118, 11.497, 3.786], [5.83, 7.907, 5.376], [0.886, 11.224, 6.547], [3.613, 8.522, 6.603], [5.238, 1.409, 5.709], [7.613, 0.192, 5.889], [3.063, 5.039, 11.245], [11.015, 7.529, 2.1], [1.461, 7.44, 7.721], [9.223, 1.902, 10.065], [6.364, 1.841, 2.057], [0.629, 1.872, 5.441], [11.115, 9.206, 7.344], [7.388, 3.132, 11.515], [8.332, 8.044, 9.264], [1.728, 4.451, 3.723], [7.908, 7.05, 6.779], [10.85, 7.232, 8.961], [5.373, 9.52, 10.838]], "Si": [[8.075, 3.104, 9.97], [4.131, 8.386, 10.849], [6.335, 0.937, 9.069], [4.679, 4.851, 6.587], [4.415, 1.935, 7.038], [4.157, 5.794, 0.658], [10.045, 3.703, 1.725], [2.453, 0.592, 2.869], [1.324, 2.556, 6.783], [2.456, 10.405, 0.363], [8.351, 11.153, 7.194], [1.033, 3.432, 2.699], [10.748, 6.626, 0.857], [6.929, 6.653, 5.522], [9.818, 1.402, 11.474], [5.128, 11.012, 11.357], [2.789, 7.153, 6.905], [5.502, 0.523, 2.45], [11.501, 7.61, 7.475], [6.052, 0.037, 5.398], [11.346, 10.783, 7.518], [1.801, 5.448, 0.584], [7.662, 8.274, 7.807], [0.727, 0.247, 5.07], [5.18, 8.86, 6.541], [2.281, 4.923, 5.155], [9.83, 7.98, 9.946], [11.412, 10.628, 10.467], [7.654, 2.28, 1.2]]}}, "run_times": ["melt and quench on the learned potential PET-MAD-S 1.6 (with VASP's single points, to correct its pressure), 6 runs (99 atoms): 6,465 to 7,270 s each on 4 vCPUs (AMD EPYC).", "r²SCAN+rVV10 relaxation in VASP, 6 runs (99 atoms): 261 to 1,475 s each on 16 vCPUs (AMD EPYC, Intel Xeon).", "r²SCAN response to a field in VASP, 4 runs (99 atoms): 767 to 1,570 s each on 16 vCPUs (AMD EPYC, Intel Xeon).", "r²SCAN+rVV10 force constants in VASP, 4 runs (99 atoms): 610 to 938 s each on 16 vCPUs (AMD EPYC, Intel Xeon).", "r²SCAN+rVV10 elastic constants in VASP, 6 runs (99 atoms): 670 to 1,034 s each on 16 vCPUs (AMD EPYC, Intel Xeon).", "HSE06 levels in VASP, 4 runs (99 atoms): 135 to 214 s each on 16 vCPUs (AMD EPYC, Intel Xeon).", "r²SCAN optical spectrum in VASP, 4 runs (99 atoms): 458 to 959 s each on 16 vCPUs (AMD EPYC, Intel Xeon).", "r²SCAN response to a field in VASP (again, by damped steps, as the Born charges had missed their sum rule) (99 atoms): 2,000 s on 16 vCPUs (Intel Xeon)."]}